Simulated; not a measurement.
{"formula": "CsTmZnTe3", "space_group": "Cmcm", "property": "an insulator's quasiparticle gap, as photoemission measures it", "method": {"name": "G₀W₀, starting from the crystal as relaxed in r²SCAN+rVV10", "program": "dft", "settings": {"start": "r²SCAN"}, "as_run": ["G₀W₀ from r²SCAN, by the DFT code, on the structure that r²SCAN+rVV10 relaxed in the DFT code, with the screening's full dependence on frequency and without spin–orbit coupling or phonons."], "by_quantity": ["band gap, least direct gap: G₀W₀ from r²SCAN"], "in_general": "One step of many-body perturbation theory corrects a starting functional's band edges for screened exchange and correlation. Excitons, phonons and spin–orbit coupling, which usually lower absorption edges, are left out. Started from r²SCAN it averaged 0.1 eV above 24 simple solids' measured gaps, and started from HSE06 0.3, scattering by 0.2. From r²SCAN, shallow filled d levels left gaps too narrow, by 1.4 eV in CuCl and 0.5 in ZnO, probably partly because our basis is incomplete. The DFT code calculates the quasiparticle levels. Our own scripts extrapolate them in plane waves and k-points, interpolate the corrections onto the crystal's denser bands, and for heavy atoms may estimate spin–orbit coupling from its effect in r²SCAN.", "caveats": ["Our PAW files hold the 4f electrons of Tm in the core, as those of a trivalent ion, so its 4f moments and levels are left out unless a method treats that shell by name."]}, "notes": ["G₀W₀ from r²SCAN, by the DFT code, on the structure that r²SCAN+rVV10 relaxed in the DFT code, with the screening's full dependence on frequency and without spin–orbit coupling or phonons."], "values": {"band_gap_by_G₀W₀_from_r²SCAN_in_eV": 2.74, "least_direct_gap_by_G₀W₀_from_r²SCAN_in_eV": 2.74, "excess_of_the_least_direct_gap_over_the_band_gap_by_G₀W₀_from_r²SCAN_in_eV": 0}, "structure": {"cell": {"a": 4.346, "b": 16.742, "c": 11.509}, "sites": [["Cs", "4c", 0, 0.2549, 0.25], ["Tm", "4a", 0, 0, 0], ["Zn", "4c", 0, 0.5401, 0.25], ["Te", "4c", 0, 0.9419, 0.25], ["Te", "8f", 0, 0.3784, 0.5547]], "relaxed_in": "r²SCAN+rVV10", "starting_structure": "a measured one from the Crystallography Open Database"}, "notes_on_the_results": {"notes": ["Band gap by G₀W₀: 2.74 eV, direct, at Γ. Other k-points, in another valley or along a flat band, lie so near an edge in energy that whether the gap is direct is too close to tell. Taken at face value, the conduction band is 0.01 eV higher at the zone-boundary point k = (0, 1, 0) than at Γ. Here k is in the reciprocal axes of the conventional cell.", "In r²SCAN without rVV10, G₀W₀'s two edge states lie 1.75 eV apart. With bare exact exchange in place of r²SCAN's exchange and correlation they would lie 7.5 eV apart, so screening takes back 4.7 eV. The quasiparticles' weights Z are 0.79 at the top and 0.79 at the bottom.", "Convergence: 20 k-points, with the screening and the empty bands cut off at 100 eV, give an unconverged 2.56 eV. Extrapolating the mesh, from 10 and 20 points, changes that by +0.02 eV. Extrapolating the basis, by runs with harder PAW files and cutoffs of up to 260 eV on a coarser mesh, and by a remainder that is fitted to higher cutoffs in small cells, changes it by +0.16 eV. The numerical error is about ±0.06 eV, mostly from the basis.", "The 4f electrons of Tm are held in the core, so this is the gap between the other bands, and any 4f level inside it is missed. There is no harder PAW file with that core, so every run has the usual one for Tm. Spin–orbit coupling on Te can narrow the gap by tenths of an eV or more where its p or d states form a band edge, above all a degenerate one."], "on_the_method": {"caveats": ["The numerical error is about ±0.06 eV, mostly from the basis."], "uncertainty_of_the_calculation": {"band gap": "0.06 eV"}}}, "run_times": {"this_calculation": ["G₀W₀@r²SCAN quasiparticle energies with their ground state, 3 runs (12 atoms): from 26 s (4 k-points, 1,031 bands, 100 eV screening cutoff) to 69 s (4 k-points, 1,111 bands, 105 eV screening cutoff) on 4 vCPUs (AMD EPYC), summing to 2.4 min.", "G₀W₀@r²SCAN quasiparticle energies with their ground state, 2 runs (12 atoms): 62 s (20 k-points, 1,031 bands, 100 eV screening cutoff) and 3.7 min (4 k-points, 2,103 bands, 165 eV screening cutoff) on 16 vCPUs.", "G₀W₀@r²SCAN quasiparticle energies with their ground state (12 atoms, 4 k-points, 4,074 bands, 260 eV screening cutoff): 2.7 min on 60 vCPUs (AMD EPYC).", "r²SCAN+rVV10 single point with band energies (12 atoms, 24 k-points, bands at 8 k-points): 8 s on 4 vCPUs (AMD EPYC).", "Together these used 4.2 vCPU-hours."]}}